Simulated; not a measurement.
{"formula": "Sc2Zr2Co2In5", "space_group": "P2/m", "property": "magnetic ground state among collinear orders", "method": {"name": "r²SCAN", "program": "dft", "known_error": "On metals of V to Ni other than oxides and halides in our tests, it told rightly whether a magnet has a net moment or is an antiferromagnet in 82 of 96, made strong magnets' net moments 14% too large on average, and gave moments to 13 of 22 that have no magnetic order. Its competing phases and elements may have used any of our builds. Put on one zero, their energies agreed within 0.13 meV per atom in nine of ten, but about one magnetic run in fifty ended in another state."}, "notes": ["The moments are spins alone, and a site's is that within a sphere whose radius is about 0.4 of its atom's shortest bond.", "Plain r²SCAN's moments in the antiferromagnetic metals that we tested were about right where the measured ones are large, but 1 to 2 μB too high where those are about 2 μB or less. Plain r²SCAN also gives moments, small or large, to many metals that have no magnetic order."], "caution": "Some of these results are doubtful; see the notes after them.", "values": {"magnetic_order": "antiferromagnetic", "kind_of_order_is_decided_in_this_method": true, "net_moment_μB_per_formula_unit": 0.0, "site_moments_μB": {"Sc": [0.12, -0.12], "Co": [1.07, -1.07]}, "list_of_orders": [{"order": "the ground state's order (spins opposed in all of the Co–Co pairs at 2.59 Å, none at 6.91 Å and all at 6.96 Å)", "energy_meV_per_magnetic_atom": -22}, {"order": "spins opposed in all of the Co–Co pairs at 2.59 Å, none at 6.91 Å and none at 6.96 Å", "energy_meV_per_magnetic_atom": -21}, {"order": "spins opposed in all of the Co–Co pairs at 2.59 Å, all at 6.91 Å and all at 6.96 Å", "energy_meV_per_magnetic_atom": -18.5}, {"order": "spins opposed in all of the Co–Co pairs at 2.59 Å, all at 6.91 Å and none at 6.96 Å", "energy_meV_per_magnetic_atom": -17.0}, {"order": "parallel spins", "energy_meV_per_magnetic_atom": 0}]}, "structure": {"cell": {"a": 7.441, "b": 3.283, "c": 9.189, "beta": 94.77}, "sites": [["Sc", "2m", 0.3145, 0, 0.1571], ["Zr", "2m", 0.2967, 0, 0.561], ["Co", "2n", 0.4263, 0.5, 0.3673], ["In", "1b", 0, 0.5, 0], ["In", "2n", 0.0439, 0.5, 0.3326], ["In", "2n", 0.3444, 0.5, 0.8574]], "relaxed_in": "r²SCAN", "starting_structure": "a calculated one, made by putting other elements into a structure from the Materials Project or the Crystallography Open Database and relaxing it with the learned potential PET-OMat"}, "ground_state": {"method": "r²SCAN", "program": "dft", "energy_above_hull_meV_per_atom": 0}, "notes_on_the_results": {"notes": ["By their coarse meshes of k-points, the list's energies can be several meV off.", "Spins are opposed in all of the Co–Co pairs at 2.59 Å and in none at 3.28 Å. The spins form (001) layers 2.4 to 6.7 Å apart, two up and two down.", "This is the lowest state found from 17 collinear starts. The list's distances and energies, per Co, are from rougher runs with fewer k-points, on the structure relaxed from parallel spins. With the two compared states relaxed and with the full k-points, this state lies 23 meV per Co below parallel spins. The list leaves out further states, from −1.4 up."]}}